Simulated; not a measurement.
{"formula": "HfTi3N2", "space_group": "P-3m1", "property": "optical response and colour of a metal", "method": {"name": "r²SCAN", "program": "dft", "known_error": "In our tests on 21 metals, its reflectance near 633 nm missed the measured one by 4 percentage points in the median, but by 19 to 28 in copper, TiN and AuAl₂, and in an earlier test by 38 in VN."}, "notes": ["The spectrum is that of independent particles, without local fields or spin–orbit coupling. The free electrons' damping isn't calculated, but taken as 0.1 eV. The transitions between bands are smeared by 0.1 eV, and their lifetimes, which would smooth peaks and dips, are left out.", "A reflectance is a flat surface's at normal incidence, and the colour is that of its mirror reflection in daylight. They and ε are means over polarisations. The film is free-standing and has that mean ε, and the sunlight is AM1.5G. The sphere is far smaller than the wavelength, and a value for a range is a mean over photon energy.", "The lowest plasmon is taken as the first energy at which ε₁ rises through zero with an ε₂ under 2, or under 5 if that zero is sharp. The strongest peak of energy loss can lie far higher. Over 8 eV ε₁ often grazes zero, so the plasmon can be many eV wide, and another zero could have counted. Its energy hasn't been tested against measurement."], "caution": "The crystal's structure or ground state is in some doubt; see the notes after the results.", "structure": {"cell": {"a": 6.104, "c": 4.901}, "sites": [["Hf", "2d", "1/3", "2/3", 0.2736], ["Ti", "6i", 0.1659, 0.8341, 0.7667], ["N", "1a", 0, 0, 0], ["N", "3e", 0.5, 0, 0]], "relaxed_in": "r²SCAN", "starting_structure": "a calculated one from the Alexandria database"}, "values": {"unscreened_plasma_energy_of_free_electrons_eV": 2.82, "least_unscreened_plasma_energy_over_polarisations_eV": 2.61, "polarisation_of_plasmon_and_onset": "across c", "lowest_plasmon_eV": 15.54, "interband_onset_eV": null, "reflectance_percent": {"450 nm": 44, "550 nm": 48, "633 nm": 49, "650 nm": 49}, "permittivity_at_633_nm": {"ε1": 3.7, "ε2": 18}, "interband_ε2": {"0.5 eV": 33, "0.75 eV": 23, "1 eV": 24, "1.25 eV": 20, "1.5 eV": 20, "2 eV": 18, "3 eV": 11, "5 eV": 9.3}, "colour_CIELAB": {"L*": 75, "a*": -1, "b*": 4, "C*": 4}, "sunlight_absorbed_by_an_opaque_piece_percent": 49, "daylight_through_a_10_nm_film_percent": 27, "width_of_hyperbolic_range_eV": 0.0, "absorption_of_a_small_sphere_in_water_um2_per_um3": {"400 to 700 nm": 16, "700 to 1350 nm": 6.0}, "mean_interband_ε2_from_800_to_2500_nm": 22}, "ground_state": {"method": "r²SCAN", "program": "dft", "energy_above_hull_meV_per_atom": 40, "magnetic_order": "none"}, "notes_on_the_results": {"notes": ["The free electrons' plasma energy is 2.82 eV (2.9 across c and 2.6 along c). The plasmon is given for light polarised across c, where the crystal conducts best. That polarisation's ε₁ first rises through zero at 0.75 eV, but with an ε₂ of 23 that is too damped to count as a plasmon. The lowest zero that is sharp, or has little loss, is the plasmon at 15.54 eV.", "Up to 8 eV, the mean ε₂ of the transitions between bands has a local peak of 9.6 at 4.8 eV. For light polarised across c, the ε₂ of the transitions between bands is already over 1 at 0.3 eV, the lowest energy that is looked at, so no onset is given. A clear window, in which it stays under 1 just above the plasmon, is looked for only where the plasmon lies under 5 eV.", "At 633 nm, depending on the polarisation, it reflects 51% across c and 45% along c, a contrast of 6 points.", "The absorption of a small sphere of it in water has no strong, clear peak between 0.5 and 5 eV, but rises to 44 μm² per μm³ by 5 eV. The sphere's plasmon needs ε₁ near −3.5 and a small ε₂.", "From 0.75 eV to 1.34 eV, ε₁ is negative for one polarisation and positive for another, and that is the widest of several such stretches. But to count as hyperbolic it has to be larger in size than ε₂ in both, and no such range is 0.05 eV wide. Within that stretch it comes nearest at 1.20 eV, where ε is 7.0 + 20i across c and −3.0 + 23i along c.", "The remaining notes are on the crystal's structure and ground state.", "Another structure of this formula, one from OQMD in space group Amm2, lies 11 meV per atom below the crystal."]}, "run_times": {"this_property": ["r²SCAN single point with independent-particle optics (12 atoms, 432 k-points, 163 bands, k·p interpolation between the k-points): 1.8 min on 4 vCPUs (AMD EPYC)."]}}